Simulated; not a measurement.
{"formula": "Mn2TiSi", "space_group": "P4/mmm", "property": "relaxed structure and formation energy", "method": {"name": "r²SCAN", "program": "dft", "known_error": "On magnetic metals in our tests, it missed measured formation enthalpies by 0.08 eV per atom and volumes by 2% on average. Its competing phases and elements may have used any of our builds. Put on one zero, their energies agreed within 0.13 meV per atom in nine of ten, but about one magnetic run in fifty ended in another state."}, "notes": ["A learned potential took the relaxation's first steps, and DFT finished it. No distortion of lower symmetry was looked for, except any that an order of spins or orbitals brings, so the crystal may be unstable against one.", "The hull is built from a list of measured and predicted phases of these elements, in the same method. Most of those were relaxed by a learned potential and then loosely by DFT, which in a few left the potential's cell as it was.", "In our tests the cohesive energies of 22 transition metals missed by 0.4 eV per atom on average, and a compound carries its elements' errors in proportion.", "The states at the Fermi level are averaged over about 0.1 eV.", "r²SCAN can give a metal moments that are too large, or that the real one lacks, and can choose the wrong order."], "values": {"formation_energy_eV_per_atom": -0.379, "energy_above_hull_meV_per_atom": 121, "cohesive_energy_eV_per_atom": 4.33, "band_gap_eV": 0.0, "states_at_fermi_level_per_eV_per_atom": 0.62, "unenhanced_sommerfeld_coefficient_mJ_per_K2_per_mol_of_atoms": 1.47, "density_g_per_cm3": 6.12, "volume_Å3_per_atom": 12.6, "magnetic_order": "ferrimagnetic", "kind_of_order_is_decided_in_this_method": true, "net_moment_μB_per_formula_unit": 3.15, "dimensions_of_bonding": 3, "is_polar": false, "nearest_neighbours_Å": {"Mn–Si": 2.56, "Mn–Ti": 2.56}, "neighbours": {"Mn": "4 Ti at 2.56 Å, 4 Si at 2.56 Å and 4 Mn at 2.77 Å [cuboctahedron]", "Ti": "8 Mn at 2.56 Å and 4 Si at 2.77 Å [cuboctahedron]", "Si": "8 Mn at 2.56 Å and 4 Ti at 2.77 Å [cuboctahedron]"}, "shortest_distances_of_other_pairs_Å": {"Ti–Ti": 3.29, "Si–Si": 3.29}, "lowest_mixture_of_other_formulas": [{"formula": "TiMnSi", "space_group": "P-62m", "share_of_atoms": 0.75, "formation_energy_eV_per_atom": -0.667, "structure_is_by_analogy": true}, {"formula": "Mn", "share_of_atoms": 0.25}], "energy_above_that_mixture_meV_per_atom": 121}, "structure": {"cell": {"a": 3.913, "c": 3.292}, "sites": [["Mn", "2e", 0, 0.5, 0.5], ["Ti", "1a", 0, 0, 0], ["Si", "1c", 0.5, 0.5, 0]], "relaxed_in": "r²SCAN", "before_relaxation": {"source": "a calculated one from the Open Quantum Materials Database", "space_group": "P4/mmm", "cell": {"a": 3.997, "c": 3.014}, "sites": [["Mn", "2e", 0, 0.5, 0.5], ["Ti", "1a", 0, 0, 0], ["Si", "1c", 0.5, 0.5, 0]]}}, "notes_on_the_results": {"notes": ["The formation energy is relative to antiferromagnetic δ-Mn (lower in r²SCAN than its usual form), ω-Ti (lower in r²SCAN than its usual form) and diamond Si.", "Another structure of this formula, one from the Materials Project in space group Fm-3m, lies 31 meV per atom below the crystal. That structure has a formation energy of −0.410 eV per atom and 11.9 Å³ per atom, and is listed with 4 atoms in its primitive cell. On its own mesh of k-points, that structure's gap is zero in r²SCAN."]}, "run_times": {"relaxation_and_ground_state": ["The learned potential PET-OMat, first guess at the structure, which DFT may not use (4 atoms): 11 s on 4 vCPUs (AMD EPYC).", "r²SCAN single point, 4 runs (4 atoms, spin-polarised): from 8 s (180 k-points) to 35 s (882 k-points, light settings) on 4 vCPUs (AMD EPYC), summing to 90 s.", "r²SCAN relaxation, 2 runs (4 atoms, spin-polarised): 10 s (700 k-points, 5 steps) and 23 s (768 k-points, 10 steps) on 4 vCPUs (AMD EPYC).", "r²SCAN relaxation, 3 runs (spin-polarised): from 11 s (8 atoms, 432 k-points, 4 steps) to 17 s (4 atoms, 4,032 k-points, 5 steps) on 16 vCPUs (AMD EPYC), summing to 42 s.", "r²SCAN single point, 17 runs (light settings): from 4 s (4 atoms, 800 k-points) to 20 s (8 atoms, 490 k-points, spin-polarised) on 4 vCPUs (AMD EPYC), summing to 2.8 min.", "r²SCAN single point, 3 runs (8 atoms, spin-polarised): from 7 s (432 k-points, light settings) to 11 s (10×10×10 k-mesh) on 16 vCPUs (AMD EPYC), summing to 29 s.", "r²SCAN single point with band energies (4 atoms, 4,032 k-points, bands at 382 k-points, spin-polarised): 10 s on 16 vCPUs (AMD EPYC).", "Together these used 42 vCPU-minutes."]}}